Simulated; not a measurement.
{"formula": "Mg3(BO3)F3", "space_group": "P6_3/m", "property": "point defect", "of": {"defect": "S on F's site"}, "method": {"name": "r²SCAN supercell at one k-point, searched from several starting structures in PBEsol, corrected for its size, and set against HSE06's band edges", "program": "VASP 6.6.1, with our DFT code for the band edges and the permittivity, and pydefect 0.10.1 for the correction", "known_error": "Twenty-four acceptors' levels were 0.26 eV from measured ones on average, and mostly too deep; formation energies were 0.5 eV off for Schottky and Frenkel pairs, nearly all in halides, and a like calculation of neutral oxygen vacancies was 0.8 eV off."}, "notes": ["Charges from +3 to −1 were calculated, in a supercell of 120 atoms whose images lie 10.8 Å apart. There, at one mean-value k-point, away from Γ, VASP relaxed 15 defect structures with PBEsol, and then, with r²SCAN, the best at each charge that the defect held. A relaxation stops, often at its first step in the second functional, once it is predicted to gain under 4 meV more in the first or 8 meV in the second, and that gain is counted. One that runs out of steps may have up to 50 meV left. The size correction (after Kumagai and Oba) uses a static permittivity of 5.3 to 5.6 by axis.", "Only the nearest neighbours are listed, so longer bonds may be left out.", "The remaining notes are on the crystal's structure and ground state.", "The gap in r²SCAN is typically 20 to 30% too narrow, by our tests."], "caution": "Some of these results are doubtful; see the notes after them.", "structure": {"cell": {"a": 8.806, "c": 3.088}, "sites": [["Mg", "6h", 0.367, 0.0299, 0.25], ["B", "2c", "1/3", "2/3", 0.25], ["O", "6h", 0.1545, 0.6042, 0.25], ["F", "6h", 0.3, 0.2101, 0.25]], "relaxed_in": "r²SCAN", "starting_structure": "a calculated one from the Materials Project"}, "values": {"stable_charges": null, "transition_levels": null, "formation_energy_with_fermi_level_at_valence_band_top_eV": null, "formation_energy_with_fermi_level_in_mid_gap_eV": null}, "ground_state": {"method": "r²SCAN", "program": "our DFT code", "energy_above_hull_meV_per_atom": 0, "magnetic_order": "none"}, "notes_on_the_results": {"notes": ["The band edges are HSE06's, by our DFT code, 7.6 eV apart. Aligned by the mean electrostatic potential, HSE06's valence-band top lies 0.94 eV below r²SCAN's, and its conduction-band bottom 0.24 eV above r²SCAN's, whose gap is 6.41 eV with the supercell's settings. Unless it is said below, a deep level stays put while those edges move, so its depth changes by that edge's shift.", "The defect's levels aren't settled, since at a charge of +3 a run didn't finish or didn't settle.", "The study goes on without counting those runs of the defect, so none of the numbers below is settled. As the Fermi level rises through the gap, the defect's charge goes from +3 to +1, then 0, then −1. (+3/+1) lies 1.13 eV above the valence-band top and 6.46 eV below the conduction-band bottom. It takes more than one electron at once, but there the charge +2 lies 0.04 eV higher, so near that a negative U isn't shown. (+1/0) lies 1.74 eV above the valence-band top and 5.85 eV below the conduction-band bottom. (0/−1) lies 3.81 eV above the valence-band top and 3.78 eV below the conduction-band bottom. A missing state could only deepen the acceptor level.", "At a charge of −1, it has 3 Mg at 2.29 to 2.35 Å, where F had 3 Mg at 1.95 to 1.99 Å, and lies 0.9 Å off the site. At a charge of 0, with one unpaired electron and 81% of the atoms' spin on one S, it has 3 Mg at 2.43 to 2.63 Å and 4 F at 2.68 to 2.90 Å, where F had 3 Mg at 1.95 to 1.99 Å and 4 F at 2.81 Å, and lies 1.1 Å off the site. At a charge of +1, it has 2 F at 1.94 to 2.29 Å, where F had 3 Mg at 1.95 to 1.99 Å (of which 3 Mg are now 2.55 to 2.85 Å away), and lies 1.3 Å off the site, and one F atom has moved 0.7 Å towards the defect's site. At a charge of +3, it has 2 O at 1.65 Å, where F had 3 Mg at 1.95 to 1.99 Å (of which 3 Mg are now 2.44 to 3.11 Å away), and lies 1.4 Å off the site, and one Mg atom has moved 1.5 Å away from the defect's site.", "Formation energy, not settled: 2.64 eV with the Fermi level in mid-gap (−1.36 eV at the valence-band top and −1.14 eV at the conduction-band bottom), under the conditions of growth that favour the defect most, with chemical potentials, counted from the elements at 0 K, of 0.00 eV for S and −4.17 eV for F, in equilibrium with elemental S, solid MgS from the Materials Project and solid Mg₅(BO₃)₃F from the Materials Project. Where the energy is below zero, the defect would form until it had moved the Fermi level.", "At a charge of −1 the defect can capture a hole from the valence-band top, which frees 3.81 eV. Its luminescence isn't settled, since its levels aren't, so these numbers are only for information. The atoms then move, by 2.3 amu^½ Å in mass-weighted distance, and give 1.49 eV to phonons, so the emission peaks at 2.33 eV. Of that relaxation, 0.48 eV is the correction for the cell's size, mostly for the ions' polarisation beyond it. The motion and its forces are only those within the cell. By the forces that set off that motion, the phonons' mean energy is 59 meV, and so the Huang–Rhys factor is 25. That makes the band 0.70 eV wide at half its height in the cold, and 0.77 eV at 300 K. The two states' parabolas cross 0.91 eV up, which is the classical barrier to capture without light. Any error in HSE06's gap passes into these energies.", "At a charge of +3 at least one starting structure didn't settle, or rearranged the whole cell, and is left out."]}, "run_times": {"this_property": ["Our DFT code, r²SCAN single point (20 atoms, 72 k-points): 12 s on 4 vCPUs (Intel Xeon).", "Our DFT code, HSE06 single point with band energies (20 atoms, 54 k-points, bands at 1 k-point): 32 s on 16 vCPUs (AMD EPYC).", "Our DFT code, r²SCAN single point with band energies (20 atoms, 160 k-points, bands at 4 k-points): 13 s on 4 vCPUs (Intel Xeon).", "Our DFT code, r²SCAN DFPT Γ-point phonons, permittivity and Born charges with their ground state (20 atoms, 72 k-points, further k-points of its own for the field's response): 29 s on 16 vCPUs (AMD EPYC).", "pydefect, finite-size charge corrections, 16 runs: 2 to 3 s each on 4 vCPUs, summing to 38 s.", "Its runs, timed or not, include those on the perfect crystal, and any on an element, but not those behind its hull of competing phases."]}}